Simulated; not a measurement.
{"formula": "RhPd3Zn4", "space_group": "Pmmm", "property": "Bader charges", "method": {"name": "r²SCAN, with Bader's analysis of the density", "program": "our DFT code", "known_error": "In our tests on over 100 crystals, our DFT code's and VASP's mean charges of an element differed by 0.01 e in the median, and by about 0.3 e at most, in perchlorates, where our DFT code's match a calculation with all the electrons."}, "notes": ["A Bader charge is not an oxidation state: in a salt it's usually smaller, and in an alloy it also counts how the atoms share the space.", "Our own script averages the atoms' charges, and gives any maximum of the density on a bond between two like atoms of a non-metal or metalloid to those atoms.", "Electrons between the atoms, as in an electride, count as an atom's unless the density has a maximum there."], "values": {"mean_charges_e": {"Rh": -0.54, "Pd": -0.46, "Zn": 0.48}, "mean_basin_volumes_Å3": {"Rh": 16.7, "Pd": 16.5, "Zn": 10.9}}, "structure": {"cell": {"a": 3.08, "b": 4.219, "c": 8.443}, "sites": [["Rh", "1a", 0, 0, 0], ["Pd", "1c", 0, 0, 0.5], ["Pd", "2r", 0, 0.5, 0.2523], ["Zn", "1f", 0.5, 0.5, 0], ["Zn", "1h", 0.5, 0.5, 0.5], ["Zn", "2s", 0.5, 0, 0.2446]], "relaxed_in": "r²SCAN", "starting_structure": "a calculated one from the Alexandria database"}, "ground_state": {"method": "r²SCAN", "program": "our DFT code", "energy_above_hull_meV_per_atom": 0, "magnetic_order": "none"}, "run_times": {"this_property": ["Our DFT code, r²SCAN single point with Bader charges (8 atoms, 800 k-points): 41 s on 4 vCPUs (AMD EPYC)."]}}